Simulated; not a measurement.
{"formula": "I", "space_group": "Cmce", "property": "relaxed structure and ground state", "method": {"name": "PBE", "program": "dft", "in_general": "The crystal is relaxed with density functional theory in a plane-wave PAW code, using PBE, a GGA functional, with spin. DFT starts from a learned potential's guess (PET-MAD or PET-OMat) where that lies near the starting structure, and from the starting structure too where the guess goes far. A few collinear magnetic orders are tried wherever a moment survives, and the relaxation keeps the starting symmetry unless such an order lowers it. All this is at 0 K, for perfectly ordered crystals, without zero-point energy, spin–orbit coupling, a Hubbard U or long-range dispersion forces.", "caveats": ["Spin–orbit coupling, which is left out, may narrow this gap. In our tests on 207 iodides, pooled over methods from PBE and r²SCAN to hybrids and G₀W₀, it took 0.2 eV off the gap in the median, and up to 0.5."]}, "caution": "Some of these results are doubtful; see the notes after them.", "values": {"volume_Å3_per_atom": 51.53, "density_g_per_cm3": 4.09, "formation_energy_eV_per_atom": 0.0, "band_gap_eV": 1.02, "least_direct_gap_eV": 1.07, "magnetic_order": "none"}, "structure": {"cell": {"a": 9.093, "b": 4.615, "c": 9.824}, "sites": [["I", "8f", 0, 0.1596, 0.122]], "relaxed_in": "PBE", "starting_structure": "a measured one from the Crystallography Open Database", "before_relaxation": {"space_group": "Cmce", "cell": {"a": 7.255, "b": 4.795, "c": 9.78}, "sites": [["I", "8f", 0, 0.15, 0.117]]}}, "measured": ["Measured at an unlisted temperature: a = 7.255 Å, b = 4.795 Å and c = 9.780 Å (Harris et al., Journal of the American Chemical Society, 1928; COD 1010091). Cells that old were often given in kX units, and so may be 0.2% too short. The relaxed volume is 21.2% larger. In the measured cell, the relaxed fractional coordinates put every atom within 0.07 Å of its measured place."], "notes_on_the_results": {"notes": ["Relaxed I: space group Cmce, 4 atoms in the primitive cell, 51.53 Å³ per atom, 4.09 g/cm³", "Neighbours: I has 1 I at 2.81 Å.", "The strongest bonds, judged by their lengths, form separate I₂ groups, and the shortest contact between those is I–I at 3.41 Å.", "DFT ends in this structure from a learned potential's guess, which lay near the starting structure.", "Formation energy: 0.000 eV per atom, from solid I₂ (space group Cmce).", "Magnetism: no moments survive from a start with parallel spins.", "Band gap (PBE): 1.02 eV, indirect, from Γ to a point near k = (1, 0.11, 0). The least direct gap is 1.07 eV, at a point near k = (0, 0.06, 0). Spin–orbit coupling, which is left out, may narrow this gap. In our tests on 207 iodides, pooled over methods from PBE and r²SCAN to hybrids and G₀W₀, it took 0.2 eV off the gap in the median, and up to 0.5. Here k is in the reciprocal axes of the conventional cell."], "on_the_method": {"caveats": ["Its layers, chains or molecules are all but unbound in this functional, so its volume probably depends on where the relaxation stopped."]}}, "run_times": {"this_calculation": ["PBE single point (4 atoms, 75 k-points, spin-polarised): 7 s on 4 vCPUs (Intel Xeon).", "PBE relaxation, 3 runs (4 atoms): from 28 s (75 k-points, 17 steps) to 2.5 min (192 k-points, 14 steps) on 4 vCPUs (Intel Xeon), summing to 3.4 min.", "PBE single point with band energies, 4 runs (4 atoms, 48 k-points): from 5 s (bands at 14 k-points) to 7 s (bands at 49 k-points) on 4 vCPUs, summing to 24 s.", "Together these used 16 vCPU-minutes."]}}